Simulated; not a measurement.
{"formula": "YIr4In", "space_group": "F-43m", "property": "orbital make-up of the electronic states", "method": {"name": "r²SCAN, with Löwdin's projections of the states", "program": "our DFT code", "known_error": "In our tests on 61 crystals, our DFT code and VASP agreed within 0.05 eV on a centre and 1 point on a share nine times in ten, but another choice of orbitals often changes a share by 10 to 60% of itself, and typically moves a centre by 0.1 eV, or by 0.3 for an early metal's d and 0.7 for a metal's p."}, "notes": ["Our DFT code projects the states on free atoms' orbitals, made orthogonal by Löwdin's method, and our own script averages over energy, so counts and shares are approximate.", "A shell's centre is the mean energy of the middle 80% of its filled states, over all its element's atoms, and its marks are the means around their 10% and 90% points. Its count includes its share of the bonds, so a formally empty shell has one too.", "Energies are from the Fermi level, and states are counted down to −12 eV, or −17 for Y 4d, In 5s and In 5p. A shell may have gaps between its marks, so its centre is a mean and needn't be a level. Weight in a distant band can pull a mark far out, and the centre too.", "Densities of states are of both spins, and are converged to about 5%, except beside narrow peaks and in dips. Those at the Fermi level are averaged over about 0.1 eV, so beside a steep edge they take in its tail.", "The rest of the states lies in shells that aren't named, such as most elements' outer s, or in no orbital, as between the atoms. Most metals' empty p shells aren't projected on, so their neighbours' counts and shares take in part of that weight.", "The d shell of Y is wide enough to take in part of the neighbours' states, so its weight in the filled states and at the Fermi level can be too high.", "These states are calculated without spin–orbit coupling, which would split In 5p and Ir 5d."], "structure": {"cell": {"a": 7.473}, "sites": [["Y", "4a", 0, 0, 0], ["Ir", "16e", 0.6244, 0.6244, 0.6244], ["In", "4c", 0.25, 0.25, 0.25]], "relaxed_in": "r²SCAN", "starting_structure": "a calculated one from the Alexandria database"}, "values": {"filled_shells": {"Y 4d": {"electrons_per_atom": 2.3, "centre_eV": -3.02, "lower_mark_eV": -6.4, "upper_mark_eV": -0.7}, "Ir 5d": {"electrons_per_atom": 7.9, "centre_eV": -3.01, "lower_mark_eV": -5.6, "upper_mark_eV": -0.5}, "In 5s": {"electrons_per_atom": 1.1, "centre_eV": -6.7, "lower_mark_eV": -8.4, "upper_mark_eV": -1.9}, "In 5p": {"electrons_per_atom": 2.0, "centre_eV": -4.15, "lower_mark_eV": -6.5, "upper_mark_eV": -1.7}}, "states_at_the_fermi_level_per_eV_per_atom": 0.96, "mean_states_per_eV_per_atom_in_ranges_from_the_fermi_level": {"−1.5 to 0 eV": 1.08, "−0.3 to 0 eV": 1.27, "0 to 0.3 eV": 0.77, "0 to 1.5 eV": 0.62}, "shares_at_the_fermi_level_percent": {"Ir 5d": 83, "Y 4d": 8, "In 5s": 3, "In 5p": 2, "the rest": 4}, "states_at_the_fermi_level_per_eV_per_atom_of_its_element": {"Y 4d": 0.45, "Ir 5d": 1.2, "In 5s": 0.15, "In 5p": 0.14}}, "ground_state": {"method": "r²SCAN", "program": "our DFT code", "energy_above_hull_meV_per_atom": 71, "magnetic_order": "none"}, "notes_on_the_results": {"notes": ["Within 1.5 eV of the Fermi level the density of states, per eV and atom and averaged over about 0.1 eV, is highest (1.67) at −0.75 eV. It stays above half of that from −1.23 to −0.53 eV. Within 1.5 eV of the Fermi level it is lowest (0.24) at the upper end of that range."]}, "run_times": {"this_property": ["Our DFT code, r²SCAN single point with density of states (6 atoms, 8×8×8 k-mesh, 15×15×15 k-mesh for the density of states): 34 s on 4 vCPUs (Intel Xeon)."]}}